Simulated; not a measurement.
{"formula": "ZnPtF5", "space_group": "C2/c", "property": "magnetic ground state among collinear orders", "method": {"name": "r²SCAN", "program": "dft", "known_error": "On insulators without a U in our tests, it told rightly whether a magnet has a net moment or is an antiferromagnet in 124 of 135, missed measured ordered moments by 0.4 μB on average, and gave an order to 9 of 22 that really have none. Its competing phases and elements may have used any of our builds. Put on one zero, their energies agreed within 0.13 meV per atom in nine of ten, but about one magnetic run in fifty ended in another state."}, "notes": ["The moments are spins alone, and a site's is that within a sphere whose radius is about 0.4 of its atom's shortest bond.", "The values with spin–orbit coupling rest on a further run, with no atom moved and the spins started along c. All the others leave it out.", "With spin–orbit coupling a gap in r²SCAN is usually too narrow, so it needn't be nearer the real one than the gap without.", "The magnetic orders were compared without spin–orbit coupling, which is strong on Pt, and can change which is lowest."], "caution": "Some of these results are doubtful; see the notes after them.", "values": {"magnetic_order": "antiferromagnetic", "kind_of_order_is_decided_in_this_method": true, "net_moment_μB_per_formula_unit": 0.0, "site_moments_μB": {"Pt": [0.41, -0.41]}, "with_spin_orbit": {"sizes_of_spin_moments_μB": {"Pt": 0.38}}, "without_it_on_the_same_k_points": {"sizes_of_spin_moments_μB": {"Pt": 0.41}}, "list_of_orders": [{"order": "spins opposed in all of the Pt–Pt pairs at 4.47 Å and all at 6.48 Å", "energy_meV_per_magnetic_atom": -72}, {"order": "the ground state's order (spins opposed in all of the Pt–Pt pairs at 4.47 Å and none at 6.48 Å)", "energy_meV_per_magnetic_atom": -72}, {"order": "parallel spins (0.1 μB on Pt)", "energy_meV_per_magnetic_atom": 0}]}, "structure": {"cell": {"a": 8.155, "b": 6.484, "c": 8.12, "beta": 112.82}, "sites": [["Zn", "4e", 0, 0.1015, 0.25], ["Pt", "4c", 0.25, 0.25, 0], ["F", "4e", 0, 0.7879, 0.25], ["F", "8f", 0.1172, 0.302, 0.1535], ["F", "8f", 0.1896, 0.0454, 0.4908]], "relaxed_in": "r²SCAN", "starting_structure": "a calculated one from the Alexandria database"}, "ground_state": {"method": "r²SCAN", "program": "dft", "energy_above_hull_meV_per_atom": 133}, "notes_on_the_results": {"notes": ["By their coarse meshes of k-points, the list's energies can be several meV off.", "Another structure of this formula, one built by analogy with a form of ZnNiF₅, in space group P-1, lies 34 meV per atom below the crystal.", "Spins are opposed in all of the Pt–Pt pairs at 4.50 Å and in half at 5.20 Å. The spins form alternating (001) layers, 3.7 Å apart. The pairs that F bridges at over 140° are Pt–F–Pt at 4.50 Å (168°), all opposed.", "This is the lowest state found from 13 collinear starts. The list's distances and energies, per Pt, are from rougher runs with fewer k-points, on the structure relaxed from parallel spins. With the two compared states relaxed and with the full k-points, this state lies 77 meV per Pt below the state without moments. In the list, the state at 0 is a metal.", "Without a U, the gap in r²SCAN of a compound with moments on an open d shell can be several times too narrow."]}}